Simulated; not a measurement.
{"formula": "ZnNiTcO4", "space_group": "P1", "property": "relaxed structure and formation energy", "method": {"name": "r²SCAN+U (U = 2.4 eV on Ni)", "program": "dft", "known_error": "On oxides and halides with a U in our tests, it missed measured formation enthalpies by 0.03 eV per atom and volumes by 1% on average. Its competing phases and elements may have used any of our builds. Put on one zero, their energies agreed within 0.13 meV per atom in nine of ten, but about one magnetic run in fifty ended in another state."}, "notes": ["A learned potential took the relaxation's first steps, and DFT finished it. No distortion of lower symmetry was looked for, except any that an order of spins or orbitals brings, so the crystal may be unstable against one.", "The hull is built from a list of measured and predicted phases of these elements, in the same method. Most of those were relaxed by a learned potential and then loosely by DFT, which in a few left the potential's cell as it was.", "The energies of the metals with a U, and of O₂, F₂ and Cl₂, each have a shift that is fitted to measured formation enthalpies.", "The density takes Tc's mass number as 98.", "A label such as Zn1 counts that element's sites, in the structure's order.", "The formation energy is relative to hcp Zn, Ni's fitted energy, hcp Tc and O₂'s fitted energy.", "Technetium has no stable isotope, so this crystal is radioactive.", "Its gap is called direct or indirect in the zone of the magnetic cell, which is twice as large as the crystal's primitive cell and folds its bands.", "r²SCAN+U can choose the wrong magnetic order, or give one to a crystal that really has none.", "With a U, an order of the d orbitals can distort a crystal far more than it really does."], "caution": "Some of these results are doubtful; see the notes after them.", "values": {"formation_energy_eV_per_atom": -1.555, "energy_above_hull_meV_per_atom": 58, "band_gap_eV": 1.51, "gap_is_direct": false, "least_direct_gap_eV": 1.57, "density_g_per_cm3": 6.27, "volume_Å3_per_atom": 10.82, "magnetic_order": "antiferromagnetic", "kind_of_order_is_decided_in_this_method": true, "net_moment_μB_per_formula_unit": 0.0, "dimensions_of_bonding": 3, "is_polar": true, "nearest_neighbours_Å": {"Ni–O": 1.91, "Zn–O": 1.96, "Tc–O": 1.98}, "neighbours": {"Zn1": "6 O at 2.03 to 2.32 Å [ZnO₆ octahedron, uneven bonds, angles 81 to 104°]", "Zn2": "4 O at 1.96 to 2.03 Å [ZnO₄ tetrahedron, angles 95 to 116°]", "Ni1": "4 O at 1.91 to 2.00 Å [NiO₄ tetrahedron, angles 94 to 124°]", "Ni2": "6 O (1 at 2.03, 3 at 2.04 and 2 at 2.13 Å) [NiO₆ octahedron, angles 81 to 99°]", "Tc1 and Tc2": "6 O at 1.98 to 2.09 Å and 1 Tc at 2.54 Å [TcO₆ octahedron, angles 81 to 102°]", "O1 and O5": "2 Ni at 1.91 to 2.04 Å, 1 Tc at 1.98 to 2.00 Å and 1 Zn at 2.04 Å", "O2": "2 Zn at 1.99 and 2.13 Å and 2 Tc at 2.08 Å", "O3": "1 Zn at 2.03 Å, 2 Tc at 2.07 and 2.09 Å and 1 Ni at 2.13 Å", "O4 and O8": "2 Zn at 1.96 to 2.06 Å, 1 Tc at 2.00 Å and 1 Ni at 2.03 to 2.04 Å", "O6": "2 Tc at 2.00 and 2.02 Å and 2 Ni at 2.00 and 2.13 Å", "O7": "1 Ni at 1.97 Å, 2 Tc at 2.00 Å and 1 Zn at 2.32 Å"}, "shortest_distances_of_other_pairs_Å": {"Zn–Ni": 2.94, "Ni–Tc": 2.98, "Zn–Tc": 3.03, "Zn–Zn": 3.39, "Ni–Ni": 3.41}, "lowest_mixture_of_other_formulas": [{"formula": "TcO2", "space_group": "P2_1/c", "share_of_atoms": 0.429, "formation_energy_eV_per_atom": -1.766, "structure_is_from": "the Materials Project"}, {"formula": "NiO", "space_group": "Fm-3m", "share_of_atoms": 0.286, "formation_energy_eV_per_atom": -1.234, "structure_is_from": "the Materials Project"}, {"formula": "ZnO", "space_group": "P6_3mc", "share_of_atoms": 0.286, "formation_energy_eV_per_atom": -1.71, "structure_is_from": "the Materials Project"}], "energy_above_that_mixture_meV_per_atom": 43}, "structure": {"cell": {"a": 5.702, "b": 5.987, "c": 6.002, "alpha": 118.07, "beta": 118, "gamma": 91.43}, "sites": [["Zn", "1a", 0, 0, 0], ["Zn", "1a", 0.3637, 0.1151, 0.7321], ["Ni", "1a", 0.6024, 0.8575, 0.188], ["Ni", "1a", 0.9923, 0.4845, 0.9868], ["Tc", "1a", 0.5128, 0.4903, 0.4764], ["Tc", "1a", 0.9603, 0.492, 0.4801], ["O", "1a", 0.198, 0.7176, 0.9306], ["O", "1a", 0.2308, 0.2661, 0.4782], ["O", "1a", 0.2338, 0.7099, 0.4656], ["O", "1a", 0.2568, 0.2654, 0.0275], ["O", "1a", 0.7291, 0.7034, 0.9216], ["O", "1a", 0.7408, 0.2458, 0.5073], ["O", "1a", 0.7437, 0.75, 0.4783], ["O", "1a", 0.7672, 0.2585, 0.0325]], "relaxed_in": "r²SCAN+U (U = 2.4 eV on Ni)", "before_relaxation": {"source": "a calculated one from the Materials Project", "space_group": "Cm", "cell": {"a": 10.769, "b": 5.721, "c": 6.087, "beta": 123.28}, "sites": [["Zn", "2a", 0, 0, 0], ["Zn", "2a", 0.3629, 0, 0.1117], ["Ni", "2a", 0.3694, 0, 0.6263], ["Ni", "2a", 0.7713, 0, 0.2591], ["Tc", "4b", 0.1258, 0.2826, 0.6226], ["O", "2a", 0.1256, 0, 0.8461], ["O", "2a", 0.1321, 0, 0.4046], ["O", "2a", 0.6105, 0, 0.8686], ["O", "2a", 0.6255, 0, 0.3618], ["O", "4b", 0.3484, 0.2459, 0.8488], ["O", "4b", 0.4024, 0.2317, 0.4038]]}}, "notes_on_the_results": {"notes": ["The crystal's relaxation began in space group Cm with 14 atoms in the primitive cell, and didn't keep that symmetry.", "Through its 6 O, Zn1 shares edges with 2 Ni and 4 Tc, and corners with 3 Zn (Zn–O–Zn 116 to 119°) and 3 Ni. Through its 4 O, Zn2 shares corners with 3 Zn (Zn–O–Zn 116 to 119°), 3 Ni and 6 Tc. Through its 4 O, Ni1 shares corners with 3 Zn, 3 Ni (Ni–O–Ni 118 to 136°) and 6 Tc. Through its 6 O, Ni2 shares edges with 2 Zn and 4 Tc, and corners with 3 Zn and 3 Ni (Ni–O–Ni 118 to 136°). Through its 6 O, each Tc shares edges with 2 Zn, 2 Ni and 2 Tc, and corners with 3 Zn and 3 Ni.", "The crystal lies 58 meV per atom above another structure of this formula, one from our own calculations in space group Imm2. That structure has a formation energy of −1.613 eV per atom and 10.8 Å³ per atom, and is listed with 14 atoms in its primitive cell. On its own mesh of k-points, that structure's gap is 1.5 eV in r²SCAN+U (a full calculation may find another magnetic order, and a gap that differs by about 1 eV).", "Occupations of the d shells' natural orbitals, out of 1 for each spin, with U = 2.4 eV on Ni: Ni2, majority 1.00 × 4, 0.99 and minority 1.00 × 2, 0.99, 0.17, 0.14; Ni1, majority 1.00, 0.99 × 4 and minority 1.00, 0.99 × 2, 0.15, 0.12.", "The electrons with a U may settle in several states, and this is the lowest that a search found in this cell. The orbitals with a U have less symmetry than the starting structure, and the atoms were free to follow.", "The crystal has moments on Tc, which has no U, and in our tests on such compounds the gap in r²SCAN+U was typically a third of HSE06's."]}, "run_times": {"relaxation_and_ground_state": ["r²SCAN+U single point, 32 runs (14 atoms): from 14 s (48 k-points, light settings) to 94 s (72 k-points, spin-polarised, light settings) on 4 vCPUs (Intel Xeon), summing to 23 min.", "r²SCAN+U single point, 56 runs (spin-polarised): from 11 s (28 atoms, 36 k-points, light settings) to 2.2 min (28 atoms, 140 k-points) on 16 vCPUs, summing to 26 min.", "r²SCAN+U search for the lowest filling of the orbitals, 3 runs (spin-polarised, light settings): from 47 s (28 atoms, 8 k-points) to 11 min (14 atoms, 16 k-points) on 4 vCPUs, summing to 15 min.", "r²SCAN+U relaxation, 7 runs (spin-polarised): from 25 s (14 atoms, 4×4×4 k-mesh, 5 steps) to 2.3 min (14 atoms, 5×5×5 k-mesh, 11 steps) on 16 vCPUs (Intel Xeon), summing to 7.0 min.", "r²SCAN+U single point (14 atoms, 4×4×4 k-mesh, spin-polarised): 3.1 min on 4 vCPUs (Intel Xeon).", "r²SCAN+U single point with band energies, 3 runs (28 atoms, 144 k-points, spin-polarised): from 86 s (bands at 30 k-points) to 3.2 min (bands at 129 k-points) on 16 vCPUs (Intel Xeon), summing to 7.2 min.", "Together these used 13 vCPU-hours."]}}